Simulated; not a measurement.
{"formula": "Ag2CuAsO4", "space_group": "P1", "property": "point defect", "of": {"defect": "Sr on Ag's site", "site": ["Ag", "1a", 0.1661, 0.7502, 0.5344]}, "method": {"name": "DD-RSH-CAM supercell at one k-point, with the atoms held where r²SCAN left them after a search in PBEsol, and corrected for its size", "program": "VASP 6.6.1, with our DFT code for the band gap and the permittivities, and pydefect 0.10.1 for the correction", "known_error": "Seventeen donors' levels were 0.19 eV from measured ones on average, but the six deeper than 0.1 eV were 0.4 off and the worst 1.7."}, "notes": ["Charges from +1 to −1 were calculated, in a supercell of 64 atoms whose images lie 10.1 Å apart. There, at one mean-value k-point, away from Γ, VASP relaxed eleven defect structures with PBEsol, and then, with r²SCAN, the best at each charge that the defect held. A relaxation stops, often at its first step in the second functional, once it is predicted to gain under 4 meV more in the first or 8 meV in the second, and that gain is counted. One that runs out of steps may have up to 50 meV left. The size correction (after Kumagai and Oba) uses a static permittivity of 10.7 to 12.7 by axis. Of two sites it is on the one that is lowest at a charge of +1, by 0.34 eV in PBEsol. Its other charges were started only there, and on another site its levels may differ.", "Only the nearest neighbours are listed, so longer bonds may be left out.", "A shallow level's depth isn't the hybrid's own, since the model takes its mass and permittivity from the study in r²SCAN.", "The remaining notes are on the crystal's structure and ground state.", "r²SCAN binds monovalent Cu in oxides too weakly against divalent Cu and the metal, by about 0.1 eV for each Cu atom in our test against measurement. So it makes Cu₂O unstable against CuO and Cu, though the real one is stable.", "r²SCAN puts Cu's and Ag's filled d levels too high, so such a compound's gap is typically 0.8 to 1.5 eV too narrow, and can close."], "caution": "Some of these results are doubtful; see the notes after them.", "values": {"host_band_gap_eV": 1.64, "stable_charges": [1, 0], "transition_levels": [{"charges": "+1/0", "above_valence_band_eV": 1.53, "below_conduction_band_eV": 0.11, "kind": "shallow donor"}]}, "structure": {"cell": {"a": 4.998, "b": 5.058, "c": 5.294, "alpha": 63.7, "beta": 64.95, "gamma": 85.22}, "sites": [["Ag", "1a", 0, 0, 0], ["Ag", "1a", 0.1661, 0.7502, 0.5344], ["Cu", "1a", 0.3814, 0.6061, 0.9755], ["As", "1a", 0.7407, 0.3126, 0.4837], ["O", "1a", 0.0924, 0.2628, 0.2618], ["O", "1a", 0.5272, 0.9908, 0.6308], ["O", "1a", 0.6147, 0.5976, 0.2576], ["O", "1a", 0.753, 0.3794, 0.7667]], "relaxed_in": "r²SCAN", "starting_structure": "a calculated one from the Alexandria database"}, "ground_state": {"method": "r²SCAN", "program": "our DFT code", "energy_above_hull_meV_per_atom": 71, "magnetic_order": "none"}, "notes_on_the_results": {"notes": ["VASP then ran DD-RSH-CAM on two of the defect's structures and on the perfect cell, with the atoms held. Those are the states that were stable in r²SCAN or might become so, and the hybrid hasn't tested any other charge. The valence-band top is the perfect cell's highest level, moved by r²SCAN's step from its k-point to the true top, and the gap of 1.6 eV is DD-RSH-CAM's by our DFT code. DD-RSH-CAM's share of exact exchange falls from 100% at short range to 16% at long range, which is the inverse of the crystal's electronic permittivity, and is half way between at 0.4 Å. In our tests DD-RSH-CAM gives Cu₂O its measured gap, but makes those of CuCl, CuBr and CuI 0.5 to 0.8 eV too wide.", "As the Fermi level rises through the gap, the defect's charge goes from +1 to 0. (+1/0) is shallow: no deeper state of its electron was found, and a hydrogen-like model with a calculated band mass of 1.1 free-electron masses binds it by roughly 0.11 eV. No negative state was found to be stable in the gap.", "Counting from the valence-band top, the study from r²SCAN's energies, in HSE06's gap of 1.1 eV, has (+1/0) shallow, about 0.11 eV from the conduction-band bottom by a hydrogen-like model.", "At a charge of +1, it has 7 O at 2.48 to 2.98 Å and 1 Cu at 3.02 Å, where Ag had 4 O at 2.39 to 2.59 Å and 1 Cu at 2.76 Å, and lies 0.3 Å off the site.", "In DD-RSH-CAM some of the charge is in a band at a charge of 0, so that state is left out.", "At a charge of −1 the extra electrons spread widely from each of the search's usual starting structures that settled in PBEsol, whose conduction band lies too low. So four distorted starting structures were relaxed again at a k-point where that band lies 0.56 eV higher. None gave a settled structure with those electrons localised in the gap. A DX centre isn't ruled out.", "These further numbers aren't settled. A state at a charge of 0 isn't counted, since some of the charge is in a band. If it is counted, then by DD-RSH-CAM's own states, at +1 and 0, (+1/0) lies 0.43 eV below the conduction-band bottom. The energy of so spread an electron depends on the cell. At its one k-point, the perfect crystal's lowest empty level lies 0.62 eV above the conduction-band bottom, and the electron gains up to 0.30 eV by exchange with itself."]}, "run_times": {"this_property": ["Our DFT code, r²SCAN DFPT permittivity and Born charges with their ground state (8 atoms, 216 k-points, further k-points of its own for the field's response): 5.1 min on 4 vCPUs (Intel Xeon 6975P-C).", "Our DFT code, RPA@r²SCAN dielectric matrix at one q-point with its ground state (8 atoms, 8 k-points, 968 empty bands, 150 eV screening cutoff): 22 s on 16 vCPUs (AMD EPYC).", "Our DFT code, DD-RSH-CAM single point (8 atoms, 150 k-points): 1.9 min on 16 vCPUs (AMD EPYC).", "Our DFT code, DD-RSH-CAM's screened stand-in single point with band energies (8 atoms, 150 k-points, bands at 2 k-points): 3.5 min on 16 vCPUs (AMD EPYC).", "Our DFT code, r²SCAN single point (8 atoms, 100 k-points): 7 s on 4 vCPUs (Intel Xeon 6975P-C).", "Our DFT code, HSE06 single point with band energies (8 atoms, 150 k-points, bands at 2 k-points): 2.1 min on 16 vCPUs (AMD EPYC).", "Our DFT code, r²SCAN single point with band energies (8 atoms, 180 k-points, bands at 4 k-points): 24 s on 4 vCPUs (Intel Xeon 6975P-C).", "Our DFT code, r²SCAN DFPT Γ-point phonons, permittivity and Born charges with their ground state (8 atoms, 216 k-points, further k-points of its own for the field's response): 1.9 min on 16 vCPUs (AMD EPYC).", "pydefect, finite-size charge corrections, 11 runs: 2 to 3 s each on 4 vCPUs, summing to 29 s.", "Its runs, timed or not, include those on the perfect crystal, and the semilocal search for the defect's structures."]}}